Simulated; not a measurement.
{"formula": "CsCuHfTeSe2", "space_group": "P2_1/m", "property": "orbital make-up of the electronic states", "method": {"name": "r²SCAN+rVV10, with Löwdin's projections of the states", "program": "our DFT code", "known_error": "In our tests on 61 crystals, our DFT code and VASP agreed within 0.05 eV on a centre and 1 point on a share nine times in ten, but another choice of orbitals often changes a share by 10 to 60% of itself, and typically moves a centre by 0.1 eV, or by 0.3 for an early metal's d and 0.7 for a metal's p."}, "notes": ["Our DFT code projects the states on free atoms' orbitals, made orthogonal by Löwdin's method, and our own script averages over energy, so counts and shares are approximate.", "A shell's centre is the mean energy of the middle 80% of its filled states, over all its element's atoms, and its marks are the means around their 10% and 90% points. Its count includes its share of the bonds, so a formally empty shell has one too.", "Energies are from the valence-band top, and states are counted down to −12 eV, or −17 for Cs 5p, Hf 5d, Te 5s, Te 5p and Se 4p. A shell may have gaps between its marks, so its centre is a mean and needn't be a level. Weight in a distant band can pull a mark far out, and the centre too.", "The shares of the highest filled and the lowest empty state are means over any states that are degenerate with them. Those within 0.3 eV can differ, since a flatter band nearby can outweigh that state.", "The rest of the states lies in shells that aren't named, such as most elements' outer s, or in no orbital, as between the atoms. Most metals' empty p shells aren't projected on, so their neighbours' counts and shares take in part of that weight.", "The empty d shell of Cs isn't projected on, so the other atoms' shares take in part of that weight.", "These states are calculated without spin–orbit coupling, which would split Cs 5p, Hf 5d, Se 4p and Te 5p.", "The remaining notes are on the crystal's structure and ground state.", "r²SCAN+rVV10 puts Cu's and Ag's filled d levels too high, so such a compound's gap is typically 0.6 to 1.1 eV too narrow, and can close."], "values": {"filled_shells": {"Cs 5p": {"electrons_per_atom": 6.0, "centre_eV": -9.27, "lower_mark_eV": -9.7, "upper_mark_eV": -8.9}, "Cu 3d": {"electrons_per_atom": 9.8, "centre_eV": -2.31, "lower_mark_eV": -3.7, "upper_mark_eV": -1.0}, "Hf 5d": {"electrons_per_atom": 2.7, "centre_eV": null, "lower_mark_eV": null, "upper_mark_eV": -1.3}, "Te 5s": {"electrons_per_atom": 1.8, "centre_eV": -11.25, "lower_mark_eV": -11.6, "upper_mark_eV": -8.2}, "Te 5p": {"electrons_per_atom": 4.7, "centre_eV": -2.62, "lower_mark_eV": -4.5, "upper_mark_eV": -1.0}, "Se 4p": {"electrons_per_atom": 4.8, "centre_eV": -3.28, "lower_mark_eV": -5.1, "upper_mark_eV": -1.1}}, "shares_within_0.3_eV_of_the_valence_band_top_percent": {"Se 4p": 45, "Cu 3d": 35, "Hf 5d": 9, "Te 5p": 8, "the rest": 2}, "shares_within_0.3_eV_of_the_conduction_band_bottom_percent": {"Hf 5d": 72, "Se 4p": 10, "Te 5p": 3, "Cu 3d": 2, "Te 5s": 1, "the rest": 12}, "shares_of_the_highest_filled_state_percent": {"Se 4p": 48, "Cu 3d": 29, "Te 5p": 15, "Hf 5d": 7, "the rest": 1}, "shares_of_the_lowest_empty_state_percent": {"Hf 5d": 74, "Se 4p": 9, "Te 5p": 1, "Te 5s": 1, "Cu 3d": 1, "the rest": 14}}, "structure": {"cell": {"a": 9.273, "b": 3.995, "c": 10.086, "beta": 115.24}, "sites": [["Cs", "2e", 0.226, 0.25, 0.2062], ["Cu", "2e", 0.4183, 0.25, 0.8963], ["Hf", "2e", 0.812, 0.25, 0.3403], ["Te", "2e", 0.397, 0.25, 0.6312], ["Se", "2e", 0.7124, 0.25, 0.0581], ["Se", "2e", 0.9835, 0.25, 0.641]], "relaxed_in": "r²SCAN+rVV10", "starting_structure": "a calculated one from the Open Quantum Materials Database"}, "ground_state": {"method": "r²SCAN+rVV10", "program": "our DFT code", "energy_above_hull_meV_per_atom": 7, "magnetic_order": "none"}, "notes_on_the_results": {"notes": ["Part of Hf 5d lies far down, among the s bands, which pull its lower mark down to −10.1 eV, and can pull its centre too, which comes out at −3.62 eV, so neither is given as a value.", "The highest energy at which Cs 5p holds most of the states is −8.84 eV, and the next band begins 3.20 eV above that."]}, "run_times": {"this_property": ["Our DFT code, r²SCAN+rVV10 single point with density of states (12 atoms, 128 k-points, 588-point k-mesh for the density of states): 2.0 min on 16 vCPUs (Intel Xeon)."]}}